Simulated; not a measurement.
{"formula": "Tl3YU2Se6", "space_group": "C2/m", "property": "magnetic ordering temperature, exchange couplings and magnons", "method": {"name": "r²SCAN linear response, with a classical Monte Carlo", "program": "The DFT code and UppASD 6.0.2", "known_error": "Our tests had too few crystals with such spins to give its error."}, "notes": ["These values belong to the calculated collinear order, which may well not be the real one, and another order would have others.", "The spins are turned slightly, with all the electrons free to relax, and the energy is mapped on E = −Σ J e·e over pairs of unit vectors, so a positive J favours parallel spins.", "The response is on a k-mesh of 60 points, with 252 empty bands and a smearing of 0.05 eV.", "The Curie–Weiss temperature is much rougher than an ordering temperature, and can have the wrong sign where couplings compete.", "With the same couplings, quantum spins S would have mean-field and Curie–Weiss temperatures (S + 1)/S times as large as these classical ones.", "The remaining notes are on the crystal's structure and ground state.", "A partly filled 5f shell has several states in r²SCAN, and a calculation can end in one that is up to 0.1 eV per atom above the lowest, with another gap and another ranking of the magnetic orders.", "The ground state's moments on uranium are the spins alone, without the orbital moments that spin–orbit coupling brings. The real moments on uranium, and their order, may be quite different, or they may vanish.", "r²SCAN puts the filled 5f levels of uranium too high and the empty ones too low, so the real gap may be much wider than r²SCAN's.", "r²SCAN+rVV10 can choose the wrong magnetic order, or give one to a crystal that really has none."], "caution": "Some of these results are doubtful; see the notes after them.", "structure": {"cell": {"a": 7.299, "b": 12.633, "c": 8.08, "beta": 107.5}, "sites": [["Tl", "2a", 0, 0, 0], ["Tl", "4g", 0, 0.332, 0], ["Y", "2d", 0, 0.5, 0.5], ["U", "4h", 0, 0.1662, 0.5], ["Se", "4i", 0.2434, 0, 0.711], ["Se", "8j", 0.2331, 0.3364, 0.709]], "relaxed_in": "r²SCAN+rVV10", "starting_structure": "a calculated one from the Alexandria database"}, "values": {"neel_temperature_K": null}, "ground_state": {"method": "r²SCAN+rVV10", "program": "dft", "energy_above_hull_meV_per_atom": 12, "magnetic_order": "antiferromagnetic"}, "notes_on_the_results": {"notes": ["Because of the f moments of U, none of the figures below is given as a value.", "In this calculation it is an insulator. Its spins are U 2.99 μB, with what they induce around them. Spin–orbit coupling is left out, and the functional describes the f moments of U badly, so what follows may be far from the truth.", "The chief couplings in meV, each with the first atom's number of such neighbours and how their spins lie: U–U +8.7 (1 at 4.20 Å, parallel), +8.2 (2 at 4.22 Å, half opposed), −0.20 (6 at 7.30 Å, 67% opposed), −0.12 (4 at 8.08 Å, 25% opposed).", "All of one atom's couplings add up to: U +8.79 meV. In such a sum each counts as positive where it favours this order. The model fades them out between 7 and 14 Å, and each sum is of the faded ones, though the chief couplings are given whole. Pairs that the crystal's symmetry relates have different couplings in this order, which no Heisenberg model on a rigid lattice would give. The couplings are therefore averaged, and then add up to: U +8.34 meV. In the model, parallel spins lie 7.7 meV per spin below this order, with the structure held.", "Cooled in UppASD, the model ends in another collinear order, 8.3 meV per spin below this order. That gain is 66.7% of the cooled state's energy. In that state the U–U pairs at 4.22 Å that are opposed in this order have a mean cosine of +1.00, and the U–U pairs at 7.30 Å that are opposed in this order have a mean cosine of +1.00. That is for the averaged couplings. With those that were calculated, a small turn lowers this order's energy markedly, so a canted state or another order may lie lower.", "In a classical Monte Carlo (UppASD) the cooled state orders at 47 K, against 97 K in mean field. That state isn't the collinear order that was calculated. Couplings from small turns may not hold so far from the calculated order, so they suggest only that turning some spins would lower it. The Curie–Weiss temperature is +92 K for these classical spins.", "The remaining notes are on the crystal's structure and ground state.", "The ground state's band edges weren't searched for again with spin–orbit coupling, so its gap with that may be too wide."]}, "run_times": {"this_property": ["r²SCAN single point (24 atoms, 24 k-points, spin-polarised, light settings): 49 s on 16 vCPUs (Intel Xeon).", "r²SCAN single point with exchange couplings (24 atoms, 60 k-points, spin-polarised): 26 min on 32 vCPUs (Intel Xeon).", "UppASD, classical Heisenberg Monte Carlo temperature scan with the model's ground state (4 spins and 120 couplings per cell, supercells of some thousands of spins): 21 s on 16 vCPUs (Intel Xeon).", "Together these used 14 vCPU-hours."]}}